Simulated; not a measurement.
{"formula": "AuSn", "space_group": "P6_3/mmc", "property": "relaxed structure and ground state", "method": {"name": "HSEsol", "program": "dft", "in_general": "The crystal is relaxed with density functional theory in a plane-wave PAW code, using HSEsol, a hybrid of PBEsol with a quarter of exact exchange at short range, with spin. DFT starts from a learned potential's guess (PET-MAD or PET-OMat) where that lies near the starting structure, and from the starting structure too where the guess goes far. A few collinear magnetic orders are tried wherever a moment survives, and the relaxation keeps the starting symmetry unless such an order lowers it. All this is at 0 K, for perfectly ordered crystals, without zero-point energy, spin–orbit coupling, a Hubbard U or long-range dispersion forces. Here r²SCAN relaxes each crystal first and searches its magnetic orders. HSEsol then relaxes it again on a coarser k-mesh, and its energy is corrected to the usual mesh by the change that r²SCAN shows between the two. In HSE06, where we tested it, that leaves an error of about 2 meV per atom in an insulator, and up to 20 in a metal. Where both functionals give a crystal no moments and a gap of over 0.15 eV, and r²SCAN shows that the coarser mesh displaces its structure, that is corrected in the same way.", "caveats": ["HSEsol keeps HSE06's screening length, which HSE06's authors chose partly by its agreement with 13 solids' measured band gaps."]}, "notes": ["HSEsol began from r²SCAN's result, and ran on a coarser k-mesh. Its energy is corrected to the usual mesh by the change that r²SCAN shows between the two, which in a metal leaves it uncertain by 5 to 20 meV per atom."], "structure": {"cell": {"a": 4.321, "c": 5.537}, "sites": [["Au", "2a", 0, 0, 0], ["Sn", "2c", "1/3", "2/3", 0.25]], "relaxed_in": "HSEsol", "starting_structure": "a measured one from the Crystallography Open Database", "before_relaxation": {"space_group": "P6_3/mmc", "cell": {"a": 4.323, "c": 5.523}, "sites": [["Au", "2a", 0, 0, 0], ["Sn", "2c", "1/3", "2/3", 0.25]]}}, "values": {"volume_Å3_per_atom": 22.38, "density_g_per_cm3": 11.71, "formation_energy_eV_per_atom": -0.149, "band_gap_eV": 0.0, "magnetic_order": "none"}, "measured": ["Measured at an unlisted temperature: a = 4.323 Å and c = 5.523 Å (Zeitschrift für Physikalische Chemie, Abteilung B: Chemie der Elementarprozesse, Aufbau der Materie 14, 91, 1931; COD 1510301). Cells that old were often given in kX units, and so may be 0.2% too short. The relaxed volume is 0.2% larger."], "notes_on_the_results": {"notes": ["Relaxed AuSn: space group P6_3/mmc, 4 atoms in the primitive cell, 22.38 Å³ per atom, 11.71 g/cm³", "Neighbours: Au has 2 Au at 2.77 Å and 6 Sn at 2.85 Å. Sn has 6 Au at 2.85 Å. The shortest Sn–Sn distance is 3.73 Å.", "Formation energy: −0.149 eV per atom, from fcc Au (space group Fm-3m) and grey Sn (space group Fd-3m).", "Magnetism: no moments. No lower state with moments came from a search in r²SCAN.", "r²SCAN had relaxed the crystal to 23.00 Å³ per atom.", "Band gap (HSEsol): none, so it is a metal."]}, "run_times": {"this_calculation": ["r²SCAN single point, 6 runs (4 atoms): from 4 s (448 k-points, spin-polarised, light settings) to 11 s (2,700 k-points) on 4 vCPUs, summing to 45 s.", "r²SCAN relaxation (4 atoms, 567 k-points, 4 steps): 7 s on 16 vCPUs (AMD EPYC).", "r²SCAN relaxation (4 atoms, 2,700 k-points, 5 steps): 27 s on 4 vCPUs (Intel Xeon 6975P-C).", "HSEsol relaxation (4 atoms, 294 k-points, 5 steps): 75 s on 16 vCPUs (AMD EPYC).", "Together these used 27 vCPU-minutes."]}}